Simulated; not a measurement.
{"series": "The antiphase boundary on (1 1 0) in zinc-blende AlSb, by biaxial strain", "what_changes": "the biaxial strain", "about": "These values are gathered from the members' own records, and the series may have further members that aren't given here. A pair of members is compared in the methods that have both. The methods disagree on it if two put it in opposite orders, each by more than any stated margin, and it's otherwise too close to tell if one is within that margin. Signs are counted likewise. A percentage is null where the mean size is within the margin. Agreement between methods doesn't show that they're right.", "quantities": [{"quantity": "the fault's energy, in mJ/m²", "methods_and_checks": [{"for": ["−2% of biaxial strain", "+2% of biaxial strain"], "about": "r²SCAN relaxed a member in the DFT code, with plane waves and PAW, and any other functional is a single point on that structure, scaled to its own volume but for HSE06 and TASK. The strain lies in the fault's plane, and the crystal is free along the normal. Boundaries of this sort haven't been checked against measurements. The effect of strain or of carriers hasn't been checked against measurements."}, {"for": ["none"], "about": "r²SCAN relaxed a member in the DFT code, with plane waves and PAW, and any other functional is a single point on that structure, scaled to its own volume but for HSE06 and TASK. Boundaries of this sort haven't been checked against measurements."}], "members": [{"member": "−2% of biaxial strain", "r2SCAN": 475.0, "HSE06": 460.0, "PBEsol": 420.0, "LDA": 441.0}, {"member": "none", "r2SCAN": 444.0, "HSE06": 430.0, "PBEsol": 394.0, "LDA": 413.0}, {"member": "+2% of biaxial strain", "r2SCAN": 412.0, "HSE06": 400.0, "PBEsol": 365.0, "LDA": 383.0}], "agreement": {"margin": 2.0, "all methods": {"on_each_member's_sign": {"agree": 3, "disagree": 0}, "on_each_pair's_order": {"agree": 3, "disagree": 0}}, "HSE06 against r2SCAN": {"on_each_member's_sign": {"agree": 3, "disagree": 0}, "on_each_pair's_order": {"agree": 3, "disagree": 0}, "mean_difference": -13.7, "mean_absolute_difference_as_percent_of_the_mean_size": 3.1, "mean_absolute_difference_in_changes_between_members_as_percent_of_their_mean_size": 4.8}, "PBEsol against r2SCAN": {"on_each_member's_sign": {"agree": 3, "disagree": 0}, "on_each_pair's_order": {"agree": 3, "disagree": 0}, "mean_difference": -50.7, "mean_absolute_difference_as_percent_of_the_mean_size": 11.4, "mean_absolute_difference_in_changes_between_members_as_percent_of_their_mean_size": 12.7}, "LDA against r2SCAN": {"on_each_member's_sign": {"agree": 3, "disagree": 0}, "on_each_pair's_order": {"agree": 3, "disagree": 0}, "mean_difference": -31.3, "mean_absolute_difference_as_percent_of_the_mean_size": 7.1, "mean_absolute_difference_in_changes_between_members_as_percent_of_their_mean_size": 7.9}}}, {"quantity": "the narrowing of the gap in the repeated cell, in eV", "methods_and_checks": [{"for": ["−2% of biaxial strain", "+2% of biaxial strain"], "about": "Repeating the fault confines an edge that it doesn't bind, which lessens a narrowing or makes it negative. A lone fault has no such part. r²SCAN relaxed a member in the DFT code, with plane waves and PAW, and any other functional is a single point on that structure, scaled to its own volume but for HSE06 and TASK. Against 12 measured falls of an exciton's energy at stacking faults, HSE06's narrowing had a median error of 23% (0.03 eV). It was within 15% for six of seven faults in 4H-SiC and 78% too large for the (4,1) fault, and 31 to 52% too small in GaN, ZnO and GaAs. Other boundaries' levels weren't checked. Cells half as long again moved five narrowings by 0.02 eV (14%) on average, and more than doubled 3C-SiC's, which is polar. The effect of strain or of carriers hasn't been checked against measurements."}, {"for": ["none"], "about": "Repeating the fault confines an edge that it doesn't bind, which lessens a narrowing or makes it negative. A lone fault has no such part. r²SCAN relaxed a member in the DFT code, with plane waves and PAW, and any other functional is a single point on that structure, scaled to its own volume but for HSE06 and TASK. Against 12 measured falls of an exciton's energy at stacking faults, HSE06's narrowing had a median error of 23% (0.03 eV). It was within 15% for six of seven faults in 4H-SiC and 78% too large for the (4,1) fault, and 31 to 52% too small in GaN, ZnO and GaAs. Other boundaries' levels weren't checked. Cells half as long again moved five narrowings by 0.02 eV (14%) on average, and more than doubled 3C-SiC's, which is polar."}], "members": [{"member": "−2% of biaxial strain", "HSE06": 0.146, "r2SCAN": 0.166, "TASK": 0.296}, {"member": "none", "HSE06": 0.354, "r2SCAN": 0.371, "TASK": 0.503}, {"member": "+2% of biaxial strain", "HSE06": 0.276, "r2SCAN": 0.293, "TASK": 0.437}], "agreement": {"margin": 0.01, "all methods": {"on_each_member's_sign": {"agree": 3, "disagree": 0}, "on_each_pair's_order": {"agree": 3, "disagree": 0}}, "r2SCAN against HSE06": {"on_each_member's_sign": {"agree": 3, "disagree": 0}, "on_each_pair's_order": {"agree": 3, "disagree": 0}, "mean_difference": 0.018, "mean_absolute_difference_as_percent_of_the_mean_size": 7.0, "mean_absolute_difference_in_changes_between_members_as_percent_of_their_mean_size": 1.4}, "TASK against HSE06": {"on_each_member's_sign": {"agree": 3, "disagree": 0}, "on_each_pair's_order": {"agree": 3, "disagree": 0}, "mean_difference": 0.153, "mean_absolute_difference_as_percent_of_the_mean_size": 59.3, "mean_absolute_difference_in_changes_between_members_as_percent_of_their_mean_size": 5.8}}}]}